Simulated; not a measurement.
{"film": "amorphous In–Ga–Zn oxide (In:Ga:Zn = 1:3:6)", "defect": "an oxygen vacancy", "method": "Plane-wave PAW DFT in VASP 6.6.1, with the potentials In_d, Ga_d_GW, Zn, O and H, at 450 eV, in a periodic amorphous cell of about 72 metal atoms, made self-consistent at the one k-point (¼, ¼, ¼). Each run begins with a rough one in PBEsol, which in a charged cell gives a BRMIX warning, as it starts from neutral atoms. Every run is a single point at a structure that r²SCAN relaxed in our DFT code, in a cell that a learned potential had quenched. A defect's structure is a minimum from a search about one site. It needn't be the lowest there, nor its charge the stable one. The cell has one defect for about 100 O, and a uniform background cancels any charge. Its O are matched to the perfect film's by the least movement, which also names any vacant site, and a distance from the defect is from the nearest of that site and its H. r²SCAN and LAK are meta-GGAs, and HSE06 is a screened hybrid. A quadrupole coupling, as NMR sees it, is C_Q = eQV_zz/h, where V_zz is the largest principal value in size of the electric field gradient at the nucleus, with the atoms at rest and no spin. η is that tensor's asymmetry, from 0 to 1, and near 1 the sign of C_Q means little. Q is 2.85783 for ²H, −25.58 for ¹⁷O, 772 for ¹¹⁵In, 107 for ⁷¹Ga and 122 for ⁶⁷Zn, in mb (Pyykkö, Mol. Phys. 116, 1328, 2018), the last good to 8%. The cores are frozen, so their polarisation is left out. The atoms described are any H, any hydroxyl's O, the nearest metal to any H on metal and, where electrons are trapped, the nearby metal or pair of metals whose spheres gain most s electrons in r²SCAN. Beside an H, those must also match the metals that hold the electrons in our DFT code. If that leaves no O or no metal, the most changed one is added, which is that within 4 Å whose 1s level the defect moves most, up or down. In, Ga and Zn count as bonded to O within 2.65, 2.35 and 2.5 Å, and to H within 2.45, 2.2 and 2.25, and H to O within 1.3.", "film's_making": "The film is modelled by 8 cubic, periodic and stoichiometric cells of 154 atoms, with no surface and no hydrogen of their own. A learned potential cooled each from a melt, at 10 K/ps from 1,900 to 700 K, at no pressure. r²SCAN relaxed the cells to zero pressure, though a cube keeps a shear stress of about 1 GPa, and aged them: it put a vacancy (neutral, and +2) or a proton at each O, or a hydride beside each metal atom, relaxed, undid that and relaxed again, and kept any form that was over 0.04 eV lower with no O–O or metal–metal bond. A wider search can still find lower ones. A sputtered or ALD film isn't made so, and its structure may differ.", "known_errors": "Against PySCF's r²SCAN with all electrons in 11 small molecules, the gradients at In, Ga and Zn were on average 10 to 12% too small with the usual potentials, and 2 to 4% with semicore ones, which free the next s and p shells. With either they were about 4% too small at O, and 3% too large at H. In four cells of amorphous InGaZnO₄, semicore potentials raised In's by 10%, Ga's by 9% and Zn's by 4%. No value here is corrected for that. In five defects' cells with the usual potentials, a cutoff of 600 eV or four k-points moved an element's in r²SCAN by under 1% on average. No larger cell was tried, and no second code has repeated a film.", "lab_check": "Against seven measured couplings of Zn, Ga and O in crystalline oxides and hydroxides, r²SCAN's median miss was 20%, which misses our bar of 15%, LAK's 20% and HSE06's 18%. r²SCAN's were 20 to 26% too small at three Ga, 43% at the one Zn, and up to 17% too large at three O. With semicore potentials, which we tried afterwards, its median miss was 18%. We found none at In or H, or in a film.", "series": "Quadrupole couplings: oxygen vacancies in amorphous In–Ga–Zn oxide (In:Ga:Zn = 1:3:6)", "cell": {"name": "cell 2, site 127", "atoms_with_no_defect": "In7 Ga21 Zn42 O84", "side_Å": 12.38, "film's_density_g/cm³": 5.44}, "charge": "+2", "metals_about_the_vacant_site_in_the_perfect_film": "GaZn3", "atoms_within_4_Å_of_the_defect_or_described_below,_by_their_numbers_in_this_cell,_xyz_in_Å": "the vacant site: 0.00 0.00 0.00; Zn 38: -1.57 0.98 -0.56; O 119: -1.90 -0.21 1.17; Zn 43: 1.96 1.38 0.13; O 78: -0.67 1.26 -2.33; Ga 27: -0.79 -0.33 2.64; O 109: 0.19 1.18 2.53; O 130: 0.32 -1.79 2.26; Zn 66: 0.52 -2.84 0.62; O 133: 2.93 -0.09 0.84; Zn 32: -1.69 -1.97 -1.73; O 152: 0.05 -1.91 -2.51; O 75: -2.73 -0.19 -1.59; O 85: 2.11 2.01 -1.65; O 105: -2.01 2.66 0.30; O 89: -1.25 -3.13 -0.21; Zn 40: -0.55 2.83 1.78; O 84: 1.20 3.15 0.60; Zn 58: 0.05 -0.18 -3.43; Zn 50: 1.99 -1.86 -2.20; O 137: 2.07 -2.93 -0.48; Ga 22: -3.71 -0.37 1.28", "nuclei": [{"nucleus": "¹⁷O of atom 119", "is": "the most changed O within 4 Å", "neighbours_(and_how_many_O_each_metal_has)": "Ga at 1.82 Å (4 O), Ga at 1.84 Å (4 O), Zn at 2.12 Å (4 O)", "from_the_defect_Å": 2.24, "in_the_perfect_film": "Ga at 1.78 Å (4 O), Ga at 1.80 Å (4 O), Zn at 2.16 Å (5 O)", "moved_from_there_Å": 0.91, "in_the_perfect_film_in_r²SCAN": {"C_Q_MHz": 4.66, "η": 0.93}, "C_Q_MHz": {"r²SCAN": 5.44, "LAK": 5.14, "HSE06": 5.63}, "η": {"r²SCAN": 0.16, "LAK": 0.15, "HSE06": 0.2}}, {"nucleus": "⁶⁷Zn of atom 43", "is": "the most changed metal within 4 Å", "neighbours": "O at 1.89, 1.90 and 1.98 Å; nearest metal Ga at 2.71 Å", "from_the_defect_Å": 2.4, "in_the_perfect_film": "O at 1.91, 1.96, 2.01 and 2.11 Å; nearest metal Ga at 2.90 Å", "moved_from_there_Å": 0.42, "in_the_perfect_film_in_r²SCAN": {"C_Q_MHz": 18.4, "η": 0.98}, "C_Q_MHz": {"r²SCAN": 47.4, "LAK": 48.3, "HSE06": 48.2}, "η": {"r²SCAN": 0.44, "LAK": 0.43, "HSE06": 0.49}}], "other_atoms_within_4_Å": {"columns": "the atom (and its neighbours), its distance from the defect in Å, C_Q in MHz in the perfect film in r²SCAN, the same here in r²SCAN, LAK and HSE06, and η here in r²SCAN", "rows": ["Zn 38 (4 O) 1.94 -16.7 32.2 32.8 32.4 0.52", "O 78 (GaZn3) 2.73 3.79 4.86 4.67 4.93 0.36", "Ga 27 (4 O) 2.77 -17.5 -10.5 -10.4 -11.1 0.93", "O 109 (GaZn2) 2.80 4.69 4.35 4.01 4.53 0.63", "O 130 (Ga3Zn) 2.90 -2.01 1.95 1.78 2.01 0.70", "Zn 66 (4 O) 2.96 -14.7 32.9 33.8 33.5 0.53", "O 133 (GaZn2) 3.05 5.47 6.04 5.75 6.19 0.32", "Zn 32 (4 O) 3.12 20.4 24.8 25.3 25.3 0.33", "O 152 (Zn4) 3.15 1.87 3.36 3.27 3.43 0.84", "O 75 (GaZn3) 3.16 3.01 1.59 1.55 1.63 0.85", "O 85 (InGaZn) 3.34 5.30 5.10 4.74 5.31 0.46", "O 105 (GaZn3) 3.35 3.43 3.93 3.76 4.04 0.84", "O 89 (Zn4) 3.38 0.72 1.66 1.56 1.69 0.77", "Zn 40 (5 O) 3.39 15.0 13.3 13.6 13.5 0.25", "O 84 (InZn3) 3.42 -2.63 -2.21 -2.13 -2.29 0.87", "Zn 58 (4 O) 3.44 19.3 17.7 18.0 17.9 0.52", "Zn 50 (4 O) 3.50 48.5 46.0 47.1 46.4 0.43", "O 137 (Zn4) 3.62 2.60 2.24 2.17 2.33 0.78", "Ga 22 (4 O) 3.94 -21.6 14.7 14.6 15.3 0.40"]}, "run_times": ["r²SCAN ground state, with core levels and field gradients, in VASP, 2 runs (153 to 154 atoms): 357 to 452 s each on 16 vCPUs (AMD EPYC, Intel Xeon).", "LAK ground state, with core levels and field gradients, in VASP (153 atoms): 620 s on 16 vCPUs (AMD EPYC).", "HSE06 ground state, with core levels and field gradients, in VASP (153 atoms): 2,500 s on 16 vCPUs (AMD EPYC)."]}